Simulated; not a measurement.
{"formula": "Sr6As2NS", "space_group": "P2_1/c", "property": "plasma frequency and Fermi velocity", "method": {"name": "r²SCAN+rVV10", "program": "The DFT code and BoltzTraP2 26.3.1", "known_error": "In our tests on 28 metals, its plasma frequencies missed the measured ones by 13% in the median and were mostly too high, most of all in the magnets Fe and FeSn, at 1.7 and 2.6 times the measured."}, "notes": ["BoltzTraP2 interpolated the bands from 284 irreducible k-points. The sums over the Fermi surface are at 300 K, without spin–orbit coupling. The plasma frequency is Drude's, unscreened. All electrons are taken to have one mean free path λ, which isn't calculated. Correlations that make electrons heavier are left out.", "These are the figures of the magnetic order that is given, and can change much with that order."], "caution": "Some of these results are doubtful; see the notes after them.", "values": {"plasma_frequency_eV": 0.81, "rms_fermi_velocity_1e5_m_per_s": 1.66, "resistivity_times_mean_free_path_1e-16_ohm_m2": 148, "lowest_plasma_frequency_eV": 0.74, "highest_plasma_frequency_eV": 0.85, "resistivity_times_mean_free_path_along_best_axis_1e-16_ohm_m2": 116, "resistivity_times_mean_free_path_along_worst_axis_1e-16_ohm_m2": 191, "spin_polarisation_of_current_percent": 29}, "structure": {"cell": {"a": 7.08, "b": 7.965, "c": 12.489, "beta": 124.22}, "sites": [["Sr", "4e", 0.1144, 0.042, 0.2337], ["Sr", "4e", 0.2284, 0.7085, 0.0604], ["Sr", "4e", 0.3596, 0.175, 0.059], ["As", "4e", 0.2889, 0.0926, 0.7487], ["N", "2a", 0, 0, 0], ["S", "2d", 0.5, 0, 0.5]], "relaxed_in": "r²SCAN+rVV10", "starting_structure": "a calculated one from the Alexandria database"}, "ground_state": {"method": "r²SCAN+rVV10", "program": "dft", "energy_above_hull_meV_per_atom": 77, "magnetic_order": "ferromagnetic", "kind_of_order_is_decided_in_this_method": false}, "notes_on_the_results": {"notes": ["The plasma frequency is 0.85 eV at 11° from c, 0.83 at 11° from the normal to the bc plane and 0.74 along b, with a root mean square of 0.81.", "The resistivity times λ is 116 × 10⁻¹⁶ Ω m² at 8° from the normal to the ab plane, 156 at 8° from a and 191 along b, with a harmonic mean of 148.", "The mean plasma frequency is 0.65 eV for the majority spin and 0.48 eV for the minority spin, which add in squares. In these sums the two spins have 0.25 and 0.01 states per eV and atom, with root-mean-square velocities of 1.36 and 4.70 × 10⁵ m/s. With one relaxation time, the current's spin polarisation is 29%, in favour of the majority spin.", "In this method it has few carriers, whose number rests on a slight overlap of the bands, so these figures are only rough.", "The remaining notes are on the crystal's structure and ground state.", "The magnetic order is undecided, since a rougher run with opposed spins, which are slight within the atomic spheres, ended near or below parallel spins and wasn't followed up. DFT often gives a metal weak moments that the real one lacks, so this one's may not be real."]}, "run_times": {"this_property": ["r²SCAN+rVV10 single point with band energies, 5 runs (20 atoms, 160 k-points, spin-polarised): from 1.8 min (bands at 45 k-points) to 5.5 min (bands at 320 k-points) on 16 vCPUs (Intel Xeon), summing to 17 min.", "BoltzTraP2, band interpolation and Boltzmann transport, 3 runs (20 atoms, 8 bands): from 2 s (45 irreducible k-points) to 3 s (284 irreducible k-points) on 4 vCPUs (AMD EPYC), summing to 7 s.", "Together these used 4.4 vCPU-hours."]}}